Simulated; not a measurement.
{"material": "amorphous Sb₄₈Ge₁₂Te₄₀", "family": "selector and phase-change alloys", "design": {"base": "Sb", "second": "Ge", "second_percent": 12, "third": "Te", "third_percent": 40, "fourth": null, "fourth_percent": 0}, "nominal_atomic_percent": {"Ge": 12.0, "Sb": 48.0, "Te": 40.0}, "method": "A learned potential (a NEP) cooled 6 melts of about 100 atoms (starting temperature 1200 K) at 0.7 to 6.3 K/ps, under 0.3 GPa, and another, PET-MAD, annealed them. r²SCAN+rVV10 then relaxed each glass's atoms and volume at 0 K. The melts were cooled under a load, which was chosen to bring six trial glasses near their measured densities. So fast a quench leaves more disorder than a real glass has, and the composition may really crystallise or unmix. The cells were relaxed in r²SCAN+rVV10 at one k-point, without spin, first by VASP and then more tightly by our DFT code, which moved a cell's atoms by up to 1.62 Å. The density, the neighbours, the spectrum and HSE06's levels are our DFT code's, of the cells as it left them. The moduli, the formation energy and any dielectric constant are VASP's, of the cells as VASP had left them. A cell counts as relaxed if no force is over 0.15 eV/Å. A learned potential proposes how the ions follow a strain or a field, and directions in which it slides are pinned. That can leave one cell's modulus a fifth too high. The moduli are Voigt's averages, an upper bound. Neighbours are counted within 0.4 Å of the sum of their covalent radii but not across four-membered rings, and their means are over the atoms. The mean bond length averages each kind of bond's median. The formation energy is from the elements' crystals and molecules, whose runs had their own cutoff and k-meshes, with no correction. The electrons' responses are plain r²SCAN's. The spectrum is our DFT code's, of independent electrons on a 2×2×2 mesh, with the empty bands raised by HSE06's shift. Tauc's line is fitted where α is 100,000 to 400,000 per cm. The index is at 1550 nm, from that spectrum alone. The index leaves out the defects' absorption, below the Tauc gap or under 0.25 eV in r²SCAN. A nearly gapless cell's index can be a fifth from the others'. In plain r²SCAN the mean gap of the cells is 0.44 eV at Γ, but 0.18 eV on the spectrum's mesh, so a gap at Γ can overstate a cell's band gap.", "check_against_measurements": {"summary": "Against measurements on chalcogenide films and glasses, this method's mean error, and its root-mean-square error in a change, were: density 3% low and 4% (32 cases, and 1 with no value); Young's modulus 14% low and 20% (32 cases); index 7% high and 11% (18 cases); dielectric constant κ 4% high and 24% (8 cases, and 2 with no value); Tauc gap 22% low and 29% (27 cases). Over amorphous materials of all sorts, they were 1% high and 2% for 50 bond lengths, and 1% high and 13% for 53 coordination numbers. Between like materials the Tauc gap did no better than predicting no change. There were too few cases to judge dielectric constant κ. No formation energy or thermal conductivity was compared. The check didn't have our DFT code's relaxation, spectra and levels, so the errors with those are untested.", "properties": {"density": {"bar": "met", "least_change_taken_as_resolved": "10%"}, "Young's modulus": {"bar": "missed, with an error in a change of 20%, against a bar of 13% and 44% for predicting no change", "least_change_taken_as_resolved": "22%"}, "refractive index": {"bar": "missed, with an error in a change of 11%, against a bar of 3.5% and 22% for predicting no change", "least_change_taken_as_resolved": "13%"}, "mean bond length": {"bar": "missed, with an error in a change of 2.7% among films, against a bar of 2% and 22% for predicting no change", "least_change_taken_as_resolved": "4%"}, "mean coordination number": {"bar": "missed, with an error in a change of 13% (15% among films), against a bar of 10% and 69% for predicting no change", "least_change_taken_as_resolved": "17%"}}, "failed": {"Tauc gap, between like materials": "an error in a change of 29%, against a bar of 9% and 24% for predicting no change"}}, "caution": "Some of these results are doubtful; see the notes after them.", "density_g_per_cm3": {"mean": 5.915, "standard_error": 0.014, "cells": 5}, "youngs_modulus_gpa": null, "refractive_index": {"mean": 5.486, "standard_error": 0.092, "cells": 5}, "tauc_gap_ev": {"mean": 0.428, "standard_error": 0.038, "cells": 5}, "mean_coordination": {"mean": 2.872, "standard_error": 0.021, "cells": 5}, "mean_bond_length_angstrom": {"mean": 2.829, "standard_error": 0.004, "cells": 5}, "formation_energy_ev_per_atom": {"mean": 0.06, "standard_error": 0.003, "cells": 5}, "reuss_lower_bound_on_youngs_modulus_gpa": null, "neighbours": {"Ge": {"Ge": {"number": 0.467, "median_distance_angstrom": 2.532}, "Sb": {"number": 1.15, "median_distance_angstrom": 2.712}, "Te": {"number": 2.15, "median_distance_angstrom": 2.667}}, "Sb": {"Ge": {"number": 0.288, "median_distance_angstrom": 2.712}, "Sb": {"number": 1.592, "median_distance_angstrom": 2.921}, "Te": {"number": 1.304, "median_distance_angstrom": 2.879}}, "Te": {"Ge": {"number": 0.645, "median_distance_angstrom": 2.667}, "Sb": {"number": 1.565, "median_distance_angstrom": 2.879}, "Te": {"number": 0.02, "median_distance_angstrom": 2.929}}}, "spectrum": {"note": "Near and below the gap it includes the defect states that so fast a quench leaves. There one cell's transition can dominate, and so coarse a mesh can exaggerate it. Points that those lowest transitions dominate are left out.", "photon_energy_ev": [0.9, 1.4, 1.9, 2.4, 2.9, 3.4], "epsilon_2": [13.012, 19.67, 23.616, 23.538, 20.871, 17.635]}, "each_cells_hse06_gap_between_levels_at_gamma_ev": [0.454, 0.751, 0.635, 0.673, 0.57], "hse06_shift_of_the_spectrum_ev": 0.218, "each_cells_refractive_index": [5.208, 5.684, 5.611, 5.33, 5.604], "notes_on_the_results": {"why_null": "Values of youngs_modulus_gpa and reuss_lower_bound_on_youngs_modulus_gpa that aren't known to be sound are left out.", "remarks": ["3 of the 6 melts showed Bragg peaks at first, and ended amorphous only when cooled again, faster.", "1 of the 6 melts ended with crystallites or stacked layers, and is left out.", "Cell 2 gave no response to a field. As VASP had left it, its gap in r²SCAN is under 0.25 eV, which is too narrow for a finite field.", "Cell 3 gave no response to a field. As VASP had left it, its gap in r²SCAN is under 0.25 eV, which is too narrow for a finite field.", "Cell 4 gave no response to a field. As VASP had left it, its gap in r²SCAN is under 0.25 eV, which is too narrow for a finite field.", "HSE06's highest filled and lowest empty levels at Γ may be a defect's.", "HSE06's shift is how much further apart it puts the six levels on each side of the gap, on average, than r²SCAN does.", "Tauc's line is fitted to the cells' mean r²SCAN spectrum of independent electrons, raised by HSE06's shift, where α is 100,000 to 400,000 cm⁻¹.", "The cells that have a spectrum have a mean density of 5.915 g/cm³.", "These cells' mean spectrum absorbs at the index's wavelength (α is about 80,000 cm⁻¹), so that figure is the real part."]}, "run_times": ["melt and quench on a learned NEP in LAMMPS, and an anneal on PET-MAD-S 1.6, 6 runs (100 atoms): 677 to 1,207 s each on 4 vCPUs (AMD EPYC, Intel Xeon).", "r²SCAN+rVV10 relaxation in our DFT code, 5 runs (100 atoms): 97 to 453 s each on 8 vCPUs (AMD EPYC).", "r²SCAN optical spectrum and HSE06 levels in our DFT code, 5 runs (100 atoms): 121 to 186 s each on 16 vCPUs (AMD EPYC)."]}